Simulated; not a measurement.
{"formula": "NdPO4", "space_group": "P2_1/c", "property": "relaxed structure and ground state", "method": {"name": "r²SCAN0", "program": "our DFT code", "in_general": "The crystal is relaxed with density functional theory in our DFT code, a plane-wave PAW code, using r²SCAN0, a hybrid of r²SCAN with a quarter of exact exchange, with spin. DFT starts from a learned potential's guess (PET-MAD or PET-OMat) where that lies near the starting structure, and from the starting structure too where the guess goes far. A few collinear magnetic orders are tried wherever a moment survives, and the relaxation keeps the starting symmetry unless such an order lowers it. All this is at 0 K, for perfectly ordered crystals, without zero-point energy, spin–orbit coupling, a Hubbard U or long-range dispersion forces. Here r²SCAN relaxes each crystal first and searches its magnetic orders. r²SCAN0 then relaxes it again on a coarser k-mesh, and its energy is corrected to the usual mesh by the change that r²SCAN shows between the two. In HSE06, where we tested it, that leaves an error of about 2 meV per atom in an insulator, and up to 20 in a metal. Where both functionals give a crystal no moments and a gap of over 0.15 eV, and r²SCAN shows that the coarser mesh displaces its structure, that is corrected in the same way.", "caveats": ["Holding 4f in the core can leave false steps in formation energy against La and Lu, which keep it in the valence. We haven't measured them in r²SCAN0. A frozen 4f shell overstates the lanthanides' contraction. In our r²SCAN tests against measured cells, insulators' volumes were typically 2% too large with Pr or Nd and 1 to 2% too small with Dy to Tm, against 0.5% too large with Y, La or Lu.", "Our PAW files hold the 4f electrons of Nd in the core, as those of a trivalent ion, so its 4f moments and levels are left out unless a method treats that shell by name."]}, "notes": ["Nd is calculated as trivalent, with its 4f electrons held in the core, so their moment and levels are left out. Its PAW file is pslibrary's, regenerated by Quantum ESPRESSO 7.5's atomic code with an added f projector that was set by agreement with VASP.", "Holding 4f in the core can leave false steps in formation energy against La and Lu, which keep it in the valence. We haven't measured them in r²SCAN0. A frozen 4f shell overstates the lanthanides' contraction. In our r²SCAN tests against measured cells, insulators' volumes were typically 2% too large with Pr or Nd and 1 to 2% too small with Dy to Tm, against 0.5% too large with Y, La or Lu."], "structure": {"cell": {"a": 6.387, "b": 6.952, "c": 8.114, "beta": 126.23}, "sites": [["Nd", "4e", 0.1829, 0.1574, 0.2822], ["P", "4e", 0.3093, 0.6622, 0.1966], ["O", "4e", 0.1179, 0.6681, 0.6186], ["O", "4e", 0.1917, 0.5053, 0.2502], ["O", "4e", 0.3348, 0.6045, 0.0275], ["O", "4e", 0.4146, 0.2127, 0.1255]], "relaxed_in": "r²SCAN0", "starting_structure": "a measured one from the Crystallography Open Database", "before_relaxation": {"space_group": "P2_1/c", "cell": {"a": 6.405, "b": 6.95, "c": 8.123, "beta": 126.33}, "sites": [["Nd", "4e", 0.1823, 0.1581, 0.2818], ["P", "4e", 0.309, 0.6626, 0.1963], ["O", "4e", 0.1172, 0.6669, 0.6185], ["O", "4e", 0.1928, 0.5046, 0.2498], ["O", "4e", 0.3326, 0.604, 0.0253], ["O", "4e", 0.4122, 0.2153, 0.1249]]}}, "values": {"volume_Å3_per_atom": 12.11, "density_g_per_cm3": 5.47, "formation_energy_eV_per_atom": -3.357, "band_gap_eV": 8.71, "least_direct_gap_eV": 8.77, "magnetic_order_without_4f_moments": "none"}, "measured": ["Measured at an unlisted temperature: a = 6.405 Å, b = 6.950 Å, c = 8.123 Å and β = 126.33° (Ni et al., American Mineralogist 80, 21, 1995; COD 9001650). The relaxed volume is 0.2% smaller. In the measured cell, the relaxed fractional coordinates put every atom within 0.03 Å of its measured place."], "notes_on_the_results": {"notes": ["Relaxed NdPO₄: space group P2_1/c, 24 atoms in the primitive cell, 12.11 Å³ per atom, 5.47 g/cm³", "Neighbours: Nd has 9 O at 2.43 to 2.76 Å [1 more O at 3.19 Å]. P has 4 O (1 at 1.52, 2 at 1.53 and 1 at 1.54 Å). O1 has 1 P at 1.54 Å and 3 Nd (1 at 2.53, 1 at 2.62 and 1 at 2.76 Å). O2 has 1 P at 1.53 Å and 2 Nd at 2.44 and 2.48 Å. O3 has 1 P at 1.53 Å and 2 Nd at 2.44 and 2.53 Å. O4 has 1 P at 1.52 Å and 2 Nd at 2.43 and 2.49 Å.", "Formation energy: −3.357 eV per atom, from double hcp Nd (space group P6_3/mmc), black P (space group Cmce; measured enthalpies start from red P or else from white P, which lies higher) and O₂ molecules.", "Magnetism: no moments. Nd's 4f moment is left out, since its 4f electrons are held in the core.", "r²SCAN had relaxed the crystal to 12.28 Å³ per atom.", "Band gap (r²SCAN0): 8.71 eV, indirect, from the zone-boundary point k = (0.5, 0, 0) to Γ. The least direct gap is 8.77 eV, at Γ. On this structure r²SCAN's gap is 6.39 eV, and its least direct gap is 6.45 eV. Here k is in the reciprocal axes of the conventional cell."]}, "run_times": {"this_calculation": ["The learned potential PET-OMat, first guess at the structure, which DFT may not use (24 atoms): 10 s on 4 vCPUs (Intel Xeon).", "Our DFT code, r²SCAN single point, 2 runs (24 atoms): 5 s (12 k-points) and 32 s (36 k-points, spin-polarised) on 4 vCPUs (AMD EPYC).", "Our DFT code, r²SCAN single point, 2 runs (24 atoms): 10 s (126 k-points) and 15 s (144 k-points) on 16 vCPUs (Intel Xeon).", "Our DFT code, r²SCAN relaxation (24 atoms, 36 k-points, 7 steps): 28 s on 16 vCPUs (AMD EPYC).", "Our DFT code, r²SCAN0 relaxation (24 atoms, 12 k-points, 6 steps): 2.3 min on 16 vCPUs (AMD EPYC).", "Our DFT code, r²SCAN single point with band energies (24 atoms, 36 k-points, bands at 98 k-points): 15 s on 16 vCPUs (AMD EPYC).", "Our DFT code, r²SCAN single point with band energies (24 atoms, 36 k-points, bands at 10 k-points): 13 s on 4 vCPUs (AMD EPYC).", "Our DFT code, r²SCAN0 single point with band energies (24 atoms, 3×3×3 k-mesh, bands at 5 k-points): 6.0 min on 16 vCPUs (Intel Xeon).", "Together these used 2.6 vCPU-hours."]}}